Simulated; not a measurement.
{"material": "amorphous Si₄₂Se₅₈", "nominal_atomic_percent": {"Se": 58.0, "Si": 42.0}, "how_its_cells_were_made": "A learned potential (a NEP) cooled 6 melts of about 100 atoms (starting temperature 1200 K) at 0.7 K/ps, under 0.3 GPa, and another, PET-MAD, annealed them. VASP, in r²SCAN+rVV10 without spin, then relaxed each glass's atoms and volume at 0 K. The melts were cooled under a load, which was chosen to bring six trial glasses near their measured densities. So fast a quench leaves more disorder than a real glass has, and the composition may really crystallise or unmix.", "cell": "Number 5 of 6. One cell's values scatter about the glass's.", "atoms_in_the_cell": {"Se": 58, "Si": 42}, "structure": {"method": "A learned potential's quench, last relaxed in r²SCAN+rVV10 by our DFT code.", "cubic_cell_side_angstrom": 14.647, "positions_angstrom": {"Se": [[2.28, 4.37, 3.7], [0.4, 7.44, 6.04], [10.7, 0.73, 13.84], [7.84, 14.05, 6.56], [1.64, 13.49, 3.38], [7.01, 0.56, 13.59], [4.66, 8.73, 9.17], [0.37, 14.17, 7.61], [5.78, 5.49, 10.25], [13.71, 2.91, 5.01], [9.5, 8.05, 13.96], [5.72, 4.07, 13.64], [9.24, 8.12, 6.47], [0.69, 8.93, 12.85], [3.98, 5.62, 6.97], [13.56, 0.5, 1.6], [1.25, 14.0, 12.47], [13.81, 1.81, 10.54], [10.72, 4.92, 5.13], [4.08, 0.57, 7.33], [5.39, 11.83, 12.47], [2.62, 3.99, 11.28], [2.54, 2.62, 0.25], [12.24, 4.17, 1.7], [9.74, 7.76, 2.75], [7.58, 1.56, 9.72], [6.88, 10.29, 1.14], [12.01, 7.24, 8.34], [1.37, 11.08, 5.7], [7.54, 3.09, 6.23], [3.49, 7.52, 3.72], [0.6, 9.22, 9.07], [6.71, 7.28, 4.93], [7.92, 13.78, 2.37], [12.91, 8.85, 0.86], [3.75, 7.12, 13.0], [5.9, 4.4, 2.8], [4.31, 13.39, 0.96], [0.91, 6.08, 1.05], [5.75, 7.3, 0.95], [8.66, 8.85, 10.57], [3.11, 12.5, 9.82], [7.15, 10.76, 7.92], [10.49, 11.29, 1.35], [10.56, 1.84, 7.49], [11.04, 13.62, 10.57], [1.48, 2.8, 7.8], [10.26, 1.73, 3.77], [12.92, 12.6, 13.68], [12.82, 6.02, 13.02], [4.26, 1.05, 11.54], [4.94, 11.9, 4.36], [12.13, 9.52, 5.07], [11.05, 10.93, 8.28], [0.04, 5.41, 9.21], [4.24, 1.19, 3.74], [12.16, 9.59, 11.75], [8.49, 10.95, 4.49]], "Si": [[1.54, 9.18, 6.97], [8.32, 1.4, 7.58], [9.16, 11.77, 12.84], [1.91, 0.89, 6.59], [5.81, 14.06, 11.95], [7.11, 11.76, 14.03], [10.63, 9.02, 1.05], [4.91, 5.16, 0.86], [8.99, 10.74, 9.29], [9.92, 9.16, 4.55], [0.48, 3.06, 13.99], [9.94, 9.59, 12.33], [0.91, 1.09, 9.23], [9.73, 2.93, 5.65], [3.61, 11.45, 6.19], [2.5, 14.58, 10.63], [0.33, 5.4, 13.56], [4.19, 13.03, 7.83], [5.54, 6.65, 3.11], [11.81, 3.41, 3.79], [4.55, 7.47, 5.73], [13.19, 8.27, 13.3], [1.99, 0.97, 4.18], [12.91, 0.19, 14.1], [14.03, 2.75, 1.41], [11.23, 8.99, 7.11], [3.91, 13.63, 3.21], [4.06, 6.51, 9.08], [8.41, 11.52, 2.31], [4.46, 5.15, 12.07], [6.56, 13.64, 0.55], [7.19, 13.99, 10.09], [10.92, 13.32, 12.84], [2.01, 5.98, 10.21], [3.87, 9.23, 7.07], [6.54, 12.96, 8.1], [0.68, 2.76, 3.39], [14.52, 1.18, 12.64], [8.99, 12.61, 10.66], [14.25, 7.39, 8.17], [1.58, 6.9, 12.28], [2.64, 4.63, 1.41]]}}, "density": {"method": "The volume that VASP's r²SCAN+rVV10 gave after the learned potential's quench.", "known_error": "It was about 4% under the measured density in 32 chalcogenide glasses and films.", "g_per_cm3": 3.04}, "thermal_conductivity": {"method": "Calculated by the harmonic theory of Allen and Feldman, in r²SCAN+rVV10 without spin, by our plane-wave PAW DFT code. That relaxed the cell's atoms again at its volume, to 0.003 eV/Å, and found its force constants by perturbation theory, at 300 eV and Γ. They were interpolated to 4×4×4 wavevectors, with the long-ranged forces of the Born charges. A mode's diffusivity sums its couplings to the others by the heat flux, and we gave that sum's delta function a Gaussian's standard deviation of 0.57 meV, which is four spacings of the lower half of the modes. The modes have Bose–Einstein statistics, and the structure is frozen at every temperature. Anharmonicity, the long free paths of sound waves, any electrons' heat and a film's interfaces are left out.", "known_error": "It usually reads low, and it failed its check on changes. For about 35 chalcogenide glasses and films at room temperature, it gave a median of about 0.75 of the measured value, and 0.6 to 1.15 for eight in ten. Most bulk selenides read about 0.7, as did Ge₂Sb₂Te₅, the best-measured film, while one laboratory's films and two Te-rich glasses mostly read high. It followed the changes among bulk Ge–Ga–Se glasses, but among like tellurides it did worse than assuming none. Other temperatures are unchecked, and many such glasses soften or crystallise below 600 K.", "at_300_k_w_per_m_k": 0.181, "along_x_y_and_z_at_300_k_w_per_m_k": [0.168, 0.122, 0.254], "by_temperature_w_per_m_k": {"100 K": 0.14, "150 K": 0.158, "200 K": 0.169, "250 K": 0.177, "300 K": 0.181, "400 K": 0.187, "500 K": 0.189, "600 K": 0.191}}, "dielectric_response": {"method": "Perturbation theory in r²SCAN+rVV10 by our DFT code, on one shifted k-point, with the ions' part from the harmonic modes at Γ. One soft mode can dominate that part in a cell.", "known_error": "These weren't checked against measurements, and defect levels in a quenched cell's gap can inflate them. In 99 chalcogenide cells the electronic constant was a median 6% above that of a method in VASP, and the static one 9%.", "electronic_dielectric_constant": 4.79, "static_dielectric_constant": 6.05, "mean_born_charges_e": {"Se": -1.19, "Si": 1.64}}, "run_times": ["r²SCAN+rVV10 relaxation, perturbation theory with a field and Allen–Feldman sums in our DFT code (100 atoms): 785 s on 16 vCPUs (AMD EPYC)."]}